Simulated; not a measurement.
{"step": "Mo((CH3)3CN)2(N(CH3)2)2* → Mo((CH3)3CN)2(N(CH3)2)* + N(CH3)2*", "covered_by": "N(CH3)2*, 3 in the cell, or 1.7 a nm²", "face": "Mo(110)", "about": "Part of a network of reactions for the thermal atomic layer deposition of Mo on itself. The slab was cut from the crystal at rev-vdW-DF2's lattice (a = 3.149 Å), and is 6.7 Å thick, with its lowest 50% of atoms held. In rev-vdW-DF2's tests of this slab with Cl, CO and an adatom, a finer k-mesh than the energies' moved an energy of adsorption by up to 0.03 eV (1.5%), a wider cell (where the site was the same) by 0.02 eV (0.8%), and more held layers by 0.02 eV (0.9%), where the percentages are of those energies' mean size. ", "method": "Plane-wave PAW DFT in our DFT code. rev-vdW-DF2 made the structures and vibrations, from starts that learned potentials proposed, and r²SCAN+rVV10, optB88-vdW and RPBE are single points on those structures. optB88-vdW is close kin to rev-vdW-DF2, so their agreement shows little. RPBE has no dispersion, so it binds large fragments too weakly, to the slab and to each other. A star marks what is adsorbed. Energies are electronic, with no zero-point energy unless they say so. PET-MAD ran with D3 dispersion. The slab is Mo100, with its lowest 50 atoms held, in a cell of 1.75 nm² by 25 Å, with a dipole correction. Its k-mesh is 2×2 shifted for structures and 3×3 for energies, which are extrapolated from a Gaussian smearing of 0.2 eV. Each energy had a search for lower electronic states. rev-vdW-DF2's also tested for a magnet, and the other methods have spin only where it found one. In a bond or a structure the slab's atoms are marked (s) and the layer's (l), and z is from the slab's highest atom under the layer alone. Atoms count as bonded within 1.22 times the sum of their covalent radii plus 0.1 Å, and hollows of different stacking aren't told apart. Wavenumbers are with the slab held still, so by the reduced mass the stretch of a bond to one of its atoms is too low, by up to about half where that atom is much the lighter. The layer is held still too, so the stretch of a heavy atom's bond to one of its light atoms can be several times too low. The layer's copies are spectators, and whatever the equation names is added to them. Every structure has that same count, which stay whole on the slab but are arranged anew, and its energy is taken against the layer alone, as its own search arranged it, which needn't be the lowest way. What is added can squeeze the spectators into the rest of a small cell, which can cost more than on a wide face at this coverage. Only a metal atom that is added, bare or in a complex, may bond to spectators, and not if one of its ligands is their like. Any other bond to one counts as another species, and so as another step. Whether such a layer would form, or last at a process's temperature, isn't tested here. Each reactant and product is at its lowest found, in a cell of its own with the whole layer. But Mo((CH3)3CN)2(N(CH3)2)2* was sought by landing the free molecule, so a lower form may lie behind a barrier. A path may pass through such a form, and the values still count from the given one.", "the_layer_alone_in_rev-vdW-DF2": {"copies_by_their_bonds": {"N to 2 Mo": 3}}, "search": "The learned potential PET-MAD began 18 scans and 40 guesses with the bonds half made, tried tops in 64 further arrangements of the spectators, and refined the lowest. DFT tried 3 of its lowest paths, and a lower one may exist. Moves between sites, of the spectators too, are taken to be faster than the step.", "known_errors": ["Against 15 barriers of small molecules on Ru, Rh, Ir and NiAl, derived from measurements (three are those of functionals that match molecular beams, one of them RPBE), the mean absolute error was 0.41 eV (46% of the mean size) in rev-vdW-DF2, 0.50 (55%) in r²SCAN+rVV10, 0.35 (39%) in optB88-vdW and 0.16 (18%) in RPBE. On average rev-vdW-DF2 put the 7 from the gas 0.56 eV (77%) too low, the 5 splittings on the surface 0.29 eV (31%) too low and the 3 recombinations 0.28 eV (22%) too high. In rev-vdW-DF2, 29 differences between them of over 0.2 eV (0.87 on average) were 58% off, and 86% had the right sign. So rev-vdW-DF2 missed our pass mark (0.2 eV and 25%, with differences under 50% off and 85% right in sign). RPBE met it. Trends between faces are barely tested. No measured case had a halogen, a precursor or a large ligand, or was on Mo or a silicide.", "In all 26 whole reactions that were checked against tabulated enthalpies (of metal halides, carbonyls and RuO₄), all four methods put the way from the gaseous precursor to the film too far uphill, by a mean 1.6 to 1.9 eV a molecule (47% to 57% of the mean size). Their spread doesn't show this error, and how it's shared among the steps is unknown.", "That check is of clean faces. Among spectators only two values were checked, water's binding among O on Ru and CO's barrier to burning among O on Rh (with 0.44 of a layer, against the measured 0.5), and the mean absolute error was 0.18 eV (20% of the mean size) in rev-vdW-DF2, 0.33 (37%) in r²SCAN+rVV10, 0.18 (21%) in optB88-vdW and 0.27 (30%) in RPBE. These are too few for a pass.", "A lower arrangement may exist. A fragment that is no step's reactant has seldom had such a start.", "Of 161 random states and tops on covered faces, a search twice as long from another seed found one lower by over 0.1 eV for 29 (18%), by 1.12 eV at most, and only a higher one for 25. It found one for 1 of the 2 that had none.", "In 14 random cases with no spin in the narrower cells, VASP's r²SCAN+rVV10 gave the saddles' heights over their two ends within 0.008 eV of this program's on average (1.0% of their mean size), and 0.04 eV at worst."], "outcome": "The top is a saddle that was converged on DFT's forces, with a negative curvature along its mode. DFT relaxations from its two sides gave the structures before and after it. Those could stop at 0.05 eV/Å, so either may be a shelf and no true minimum.", "top_above_the_reactants_eV": {"covered": {"rev-vdW-DF2": 0.26, "r²SCAN+rVV10": 0.23, "optB88-vdW": 0.32, "RPBE": 0.53, "range": "0.30 eV, 90% of their mean size (0.09 eV without RPBE)"}, "clean": {"rev-vdW-DF2": 0.71, "r²SCAN+rVV10": 0.74, "optB88-vdW": 0.68, "RPBE": 0.64}}, "top_above_the_free_molecule_eV": {"covered": {"rev-vdW-DF2": -3.81, "r²SCAN+rVV10": -4.41, "optB88-vdW": -3.93, "RPBE": 1.01, "range": "5.42 eV, 165% of their mean size (0.60 eV without RPBE)", "signs": "differ, but only by RPBE's"}, "clean": {"rev-vdW-DF2": -3.97, "r²SCAN+rVV10": -4.54, "optB88-vdW": -4.01, "RPBE": 0.21}}, "rise_of_the_top_from_the_clean_face_eV": {"rev-vdW-DF2": 0.15, "r²SCAN+rVV10": 0.13, "optB88-vdW": 0.08, "RPBE": 0.8, "range": "0.72 eV, 248% of their mean size (0.07 eV without RPBE)", "signs": "agree"}, "entrance": "PET-MAD pressed the molecule through the layer onto the slab and lifted it off in several ways, and DFT relaxed only the highest point of the lowest one or two, with the height of its centre held and springs that keep its bonds from stretching far, which can raise it. A point whose layer then moved by over 0.8 Å is passed over, so the easiest way in may be lower. It lay 3.9 Å from the slab, and at -0.38 eV against the free molecule in rev-vdW-DF2. So no clear barrier over the gas was seen, but the potential may hide one further in. The layer moved by up to 0.3 Å in that relaxation, so a point further in may lie higher.", "rates": {"about": "By transition-state theory, at kT/h over the highest in free energy of the top and the two sides, with no tunnelling, diffusion or count of equivalent paths. Where two fragments meet, a constant is per site, and is to be multiplied by both coverages. The adsorbate's atoms vibrate harmonically on a rigid slab, with imaginary modes and those under 50 cm⁻¹ raised to that, which understates the entropy of what is loosely bound. They leave out the layer's own vibrations and the entropy of its arrangements. The products apart have no energy here, so no rise to them is counted.", "°C": [200, 300, 400], "forward": {"rev-vdW-DF2_zero_point_change_to_the_top_eV": -0.09, "rev-vdW-DF2_prefactor_over_the_top_at_300_°C_per_s": "1.2e+13", "log10_rate_constant_per_s": {"rev-vdW-DF2": [11.2, 11.5, 11.8], "r²SCAN+rVV10": [11.5, 11.8, 12.0], "optB88-vdW": [10.6, 11.1, 11.4], "RPBE": [8.4, 9.2, 9.9], "range": [3.1, 2.6, 2.1], "range_without_RPBE": [0.9, 0.7, 0.6]}}, "from_the_gas": {"about": "Of an ideal gas that is trapped at every collision, and then either leaves or takes this step, on 15 sites a nm². It assumes a free way to where the path begins, which may be a ready hole in the layer, so the real chance may be orders of magnitude lower.", "collisions_per_site_and_s_at_10_Pa": [4500.0, 4100.0, 3700.0], "log10_chance_per_collision_if_the_way_in_is_free": {"rev-vdW-DF2": [0.0, 0.0, 0.0], "r²SCAN+rVV10": [0.0, 0.0, 0.0], "optB88-vdW": [0.0, 0.0, 0.0], "RPBE": [-20.9, -19.2, -18.0], "range": [20.9, 19.2, 18.0], "range_without_RPBE": [0.0, 0.0, 0.0]}}}, "in_rev-vdW-DF2": {"apart": {"Mo((CH3)3CN)2(N(CH3)2)2*": "Mo to 4 Mo; H to 1 Mo; N to 1 Mo (×3)"}, "along_the_path": {"before": {"eV_against_the_top_on_the_structures_mesh": -0.14, "parting_Mo1–N34_Å": 2.27, "bonded": "Mo to 3 Mo; H to 1 Mo; N to 2 Mo; N to 1 Mo (×2)"}, "top": {"eV_against_the_top_on_the_structures_mesh": 0.0, "parting_Mo1–N34_Å": 2.56, "bonded": "Mo to 3 Mo; H to 1 Mo; N to 2 Mo; N to 1 Mo (×2)"}, "after": {"eV_against_the_top_on_the_structures_mesh": -0.62, "parting_Mo1–N34_Å": 3.51, "bonded": "Mo to 4 Mo; H to 1 Mo (×2); N to 2 Mo (×2); N to 1 Mo"}}, "at_the_top": {"bonds_to_the_slab_Å": {"Mo1–Mo(s)": [2.61, 2.64, 2.8], "H13–Mo(s)": [2.14], "N15–Mo(s)": [2.15, 2.29], "N29–Mo(s)": [1.99], "N34–Mo(s)": [2.26]}, "own_bonds_Å": {"C2–C6": 1.54, "C6–C7": 1.53, "C6–C11": 1.54, "Mo1–N15": 2.12, "C6–N15": 1.51, "C16–C20": 1.54, "C20–C21": 1.54, "C20–C25": 1.53, "Mo1–N29": 2.0, "C20–N29": 1.48, "Mo1–N34": 2.56, "C30–N34": 1.47, "N34–C35": 1.47, "Mo1–N43": 2.03, "C39–N43": 1.46, "N43–C44": 1.44}, "bader_charge_e": -1.76, "bader_charges_e": {"Mo1": 1.2, "C2": 0.02, "C6": 0.34, "C7": -0.0, "C11": -0.06, "N15": -1.18, "C16": 0.01, "C20": 0.37, "C21": 0.01, "C25": 0.01, "N29": -1.14, "C30": 0.31, "N34": -1.09, "C35": 0.3, "C39": 0.33, "N43": -1.07, "C44": 0.28}, "work_function_eV": {"the_layer_alone": 3.85, "with_it": 3.03}, "wavenumbers_cm-1": "173i 67 75 78 93 101 104 110 130 135 144 153 156 172 184 190 199 210 217 222 223 230 243 252 254 260 268 277 292 293 309 318 326 340 357 361 376 382 385 407 415 477 485 494 497 521 526 540 565 751 774 845 867 873 892 895 900 910 916 918 953 975 980 993 1002 1005 1017 1048 1053 1081 1090 1102 1124 1134 1143 1161 1175 1178 1184 1185 1197 1281 1302 1322 1329 1331 1348 1352 1354 1359 1365 1380 1381 1383 1387 1392 1398 1403 1409 1412 1424 1427 1428 1429 1436 1438 1449 1451 1452 1457 1480 2507 2566 2681 2781 2786 2809 2817 2847 2850 2854 2894 2902 2905 2919 2919 2943 2946 2947 2948 2953 2956 2966 2977 3013 3018 3032 3034 3041 3052 3058", "to_the_nearest_spectators_Å": ["H32–H(l) 2.09", "H47–H(l) 2.32", "C25–H(l) 2.63"], "structure_Å": "Mo1 0.00 0.00 2.10; C2 1.64 -2.02 4.20; H3 0.78 -1.40 4.47; H4 1.80 -2.74 5.01; H5 2.53 -1.38 4.13; C6 1.38 -2.75 2.87; C7 0.18 -3.68 3.08; H8 -0.72 -3.10 3.31; H9 0.38 -4.38 3.90; H10 -0.04 -4.28 2.17; C11 2.63 -3.61 2.63; H12 2.88 -4.21 3.52; H13 2.42 -4.40 1.85; H14 3.51 -2.99 2.37; N15 1.14 -1.75 1.77; C16 1.69 1.58 4.52; H17 0.76 2.16 4.56; H18 1.47 0.52 4.72; H19 2.34 1.93 5.34; C20 2.40 1.76 3.17; C21 2.75 3.25 3.02; H22 3.36 3.57 3.88; H23 3.41 3.41 2.13; H24 1.88 3.90 2.94; C25 3.72 0.99 3.18; H26 3.57 -0.10 3.10; H27 4.34 1.30 2.31; H28 4.30 1.22 4.08; N29 1.56 1.24 2.06; C30 -2.79 1.88 2.73; H31 -3.32 0.99 2.37; H32 -3.46 2.74 2.58; H33 -2.63 1.76 3.83; N34 -1.52 2.07 2.02; C35 -0.87 3.23 2.63; H36 0.14 3.38 2.22; H37 -1.45 4.17 2.48; H38 -0.77 3.10 3.73; C39 -1.59 -0.56 4.59; H40 -0.82 0.16 4.91; H41 -2.57 -0.14 4.90; H42 -1.44 -1.49 5.17; N43 -1.53 -0.80 3.16; C44 -2.67 -1.53 2.68; H45 -3.39 -0.89 2.08; H46 -2.37 -2.39 2.03; H47 -3.29 -1.96 3.50; Mo(s) -0.28 -1.50 -0.02; Mo(s) -1.22 1.07 0.02; Mo(s) 1.57 1.14 0.08; Mo(s) 3.33 -4.11 -0.07; Mo(s) 2.41 -1.56 0.05; H(l) -3.95 4.63 3.35; H(l) -3.74 -4.22 3.33; H(l) 6.00 -0.31 3.42"}}, "notes": ["In RPBE the reactant lies above the free molecule at this structure, so barriers and rates from that state mean little there."], "run_times": ["a search for a fragment's layers with the learned potential PET-MAD (217 atoms): 5,768 s on 16 vCPUs (AMD EPYC).", "anneals by molecular dynamics, and relaxations with a learned potential, and not DFT (127 atoms): 140 s on one shared H100.", "relaxations with a learned potential, and not DFT (127 atoms): 2 s on one shared H100.", "rev-vdW-DF2 relaxation of a slab in our DFT code, 4 runs (127 atoms): 183 to 674 s each on 16 vCPUs (AMD EPYC, Intel Xeon).", "rev-vdW-DF2 single point on a slab in our DFT code, with a search for lower electronic states, 2 runs (127 atoms): 65 to 1,204 s each on 16 vCPUs (AMD EPYC, Intel Xeon).", "a search for a fragment's poses with the learned potential PET-MAD (147 atoms): 1,526 s on 16 vCPUs (AMD EPYC).", "a search for a step's saddles with the learned potential PET-MAD, 2 runs (147 to 174 atoms): 1,237 to 3,142 s each on 16 vCPUs (AMD EPYC, Intel Xeon).", "a search for a fragment's poses among spectators with the learned potential PET-MAD (174 atoms): 1,993 s on 16 vCPUs (Intel Xeon).", "rev-vdW-DF2 search for a saddle and its ends in our DFT code, with the learned potential PET-MAD choosing the steps (174 atoms): 2,924 s on 16 vCPUs (AMD EPYC).", "r²SCAN+rVV10 single point on a slab in our DFT code, with a search for lower electronic states, 2 runs (127 to 174 atoms): 257 to 298 s each on 16 vCPUs (AMD EPYC).", "optB88-vdW single point on a slab in our DFT code, with a search for lower electronic states, 2 runs (127 to 174 atoms): 142 to 238 s each on 16 vCPUs (AMD EPYC, Intel Xeon).", "RPBE single point on a slab in our DFT code, with a search for lower electronic states, 2 runs (127 to 174 atoms): 109 to 202 s each on 16 vCPUs (AMD EPYC, Intel Xeon).", "a run of our DFT code that needed more memory (174 atoms): 339 s on 16 vCPUs (AMD EPYC).", "rev-vdW-DF2 single point on a slab in our DFT code, with a search for lower electronic states (174 atoms): 1,005 s on 32 vCPUs (Intel Xeon).", "rev-vdW-DF2 force constants of an adsorbate by finite differences in our DFT code, 8 runs (174 atoms): 1,354 to 4,825 s each on 16 vCPUs (AMD EPYC, Intel Xeon)."]}